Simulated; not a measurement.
{"formula": "Y2AgIn2", "space_group": "C2/m", "property": "Bader charges", "method": {"name": "r²SCAN, with Bader's analysis of the density", "program": "our DFT code", "known_error": "In our tests on over 100 crystals, our DFT code's and VASP's mean charges of an element differed by 0.01 e in the median, and by about 0.3 e at most, in perchlorates, where our DFT code's match a calculation with all the electrons."}, "notes": ["Sites are numbered by element in the order of the structure's list, and are given only where an element's atoms differ by 0.05 e or more.", "A Bader charge is not an oxidation state: in a salt it's usually smaller, and in an alloy it also counts how the atoms share the space.", "Our own script averages the atoms' charges, and gives any maximum of the density on a bond between two like atoms of a non-metal or metalloid to those atoms.", "Electrons between the atoms, as in an electride, count as an atom's unless the density has a maximum there."], "values": {"mean_charges_e": {"Y": 1.61, "Ag": -1.04, "In": -1.09}, "charges_of_unlike_sites_e": {"In1": -0.63, "In2": -1.54}, "mean_basin_volumes_Å3": {"Y": 18.4, "Ag": 26.6, "In": 32.2}}, "structure": {"cell": {"a": 11.152, "b": 4.663, "c": 10.969, "beta": 116.33}, "sites": [["Y", "4i", 0.0162, 0, 0.3336], ["Y", "4i", 0.1771, 0, 0.1033], ["Ag", "4i", 0.2797, 0, 0.6609], ["In", "4i", 0.3564, 0, 0.431], ["In", "4i", 0.4669, 0, 0.1158]], "relaxed_in": "r²SCAN", "starting_structure": "a calculated one from the Alexandria database"}, "ground_state": {"method": "r²SCAN", "program": "our DFT code", "energy_above_hull_meV_per_atom": 22, "magnetic_order": "none"}, "run_times": {"this_property": ["Our DFT code, r²SCAN single point with Bader charges (10 atoms, 450 k-points): 29 s on 16 vCPUs (Intel Xeon)."]}}